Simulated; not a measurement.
{"material": "amorphous Hf₄₇Zr₄₀Al₁₃ oxynitride with 28% N", "family": "amorphous high-κ oxides", "design": {"base": "Hf", "second": "Zr", "second_percent": 40, "third": "Al", "third_percent": 13, "fourth": null, "fourth_percent": 0, "nitrogen": 28}, "nominal_atomic_percent": {"Al": 4.82, "Hf": 17.42, "N": 17.62, "O": 45.31, "Zr": 14.83}, "method": "One cell of this glass, which learned potentials quenched from the melt and DFT then relaxed. One cell's values scatter about the glass's. Springs kept the hot anions from pairing. So fast a quench leaves more disorder than a real glass has, and the composition may really crystallise or unmix. VASP then calculated the cells in r²SCAN+rVV10 at one k-point, without spin. A cell counts as relaxed if no force is over 0.15 eV/Å. A learned potential proposes how the ions follow a strain or a field, and directions in which it slides are pinned. That can leave one cell's modulus a fifth too high. The moduli are Voigt's averages, an upper bound. Neighbours are counted within 1.32 times the cation's usual distance to its three nearest anions, and their means are over the cations. The mean bond length averages each kind of bond's median. The formation energy is from the elements' crystals and molecules, whose runs had their own cutoff and k-meshes, with no correction. The electrons' responses are plain r²SCAN's. The spectrum is of independent electrons on a finer mesh, with the empty bands raised by HSE06's shift. Tauc's line is fitted where α is 30,000 to 200,000 per cm, and no gap is given where it ends well below the cells' lowest transitions. The index is at 633 nm, from ε∞ in a finite field, with that spectrum's dispersion.", "check_against_measurements": {"summary": "Against measurements on dense films and bulk glasses of oxides and oxynitrides, this method's mean error, and its root-mean-square error in a change, were: density 1% low and 5% (45 cases); Young's modulus 18% low and 21% (29 cases); index 1% high and 3% (34 cases); dielectric constant κ 3% low and 37% (76 cases); Tauc gap 13% low and 23% (31 cases, and 1 with no value). Over amorphous materials of all sorts, they were 1% high and 2% for 50 bond lengths, and 1% high and 13% for 53 coordination numbers. No formation energy or thermal conductivity was compared.", "properties": {"density": {"bar": "met", "least_change_taken_as_resolved": "12%"}, "Young's modulus": {"bar": "missed, with an error in a change of 21% (23% among films), against a bar of 11% and 64% for predicting no change", "least_change_taken_as_resolved": "26%"}, "refractive index": {"bar": "missed, with an error in a change of 4.1% among films, against a bar of 3.5% and 19% for predicting no change", "least_change_taken_as_resolved": "7%"}, "dielectric constant κ": {"bar": "missed, with an error in a change of 37% (45% among films), against a bar of 15% and 90% for predicting no change", "least_change_taken_as_resolved": "57%"}, "Tauc gap": {"bar": "missed, with an error in a change of 23%, against a bar of 9% and 39% for predicting no change", "least_change_taken_as_resolved": "26%"}, "mean bond length": {"bar": "missed, with an error in a change of 2.7% among films, against a bar of 2% and 22% for predicting no change", "least_change_taken_as_resolved": "4%"}, "mean coordination number": {"bar": "missed, with an error in a change of 13% (15% among films), against a bar of 10% and 69% for predicting no change", "least_change_taken_as_resolved": "17%"}}}, "known_limit": "In the comparison with measurements, five of nine films with much La or Zr had a calculated κ of 1.6 to 1.8 times the measured one, though two of LaLuO₃ had a third too little. So a rise in κ that comes from adding either may not be real.", "atoms_in_the_cell": {"Al": 4, "Hf": 18, "N": 18, "O": 45, "Zr": 15}, "density_g_per_cm3": 7.422, "youngs_modulus_gpa": 132.546, "mean_coordination": 5.892, "mean_bond_length_angstrom": 2.116, "formation_energy_ev_per_atom": -3.013, "static_dielectric_constant": 20.878, "refractive_index": 2.319, "tauc_gap_ev": 3.477, "bulk_modulus_gpa": 120.637, "shear_modulus_gpa": 50.326, "electronic_dielectric_constant": 5.1, "hse06_gap_between_levels_at_gamma_ev": 3.342, "failures": [], "structure_from_the_learned_potential": {"cubic_cell_side_angstrom": 10.834, "positions_angstrom": {"Al": [[9.196, 7.596, 7.869], [0.5, 10.406, 1.801], [3.327, 10.795, 1.901], [5.407, 0.394, 5.949]], "Hf": [[0.479, 9.712, 8.104], [10.332, 3.619, 0.292], [5.983, 0.471, 0.252], [8.091, 6.159, 10.526], [0.715, 5.643, 8.771], [5.644, 8.341, 1.967], [1.738, 6.817, 6.21], [5.317, 7.879, 5.448], [7.177, 3.17, 8.703], [1.581, 1.015, 10.004], [1.082, 4.855, 3.23], [6.269, 9.269, 8.578], [10.015, 7.327, 2.727], [8.117, 0.167, 3.021], [4.133, 3.39, 0.755], [3.403, 9.21, 10.183], [8.044, 1.976, 5.839], [9.508, 5.169, 5.7]], "N": [[2.766, 5.806, 7.724], [9.377, 0.467, 4.779], [8.776, 1.935, 7.754], [9.957, 5.475, 3.761], [5.588, 3.966, 2.121], [0.454, 4.955, 6.712], [1.963, 10.527, 0.694], [2.432, 5.517, 4.659], [0.291, 0.905, 8.335], [3.818, 7.15, 2.245], [8.763, 4.742, 1.012], [4.859, 3.903, 7.609], [2.828, 4.373, 1.972], [7.439, 10.588, 9.828], [4.604, 9.839, 0.961], [6.96, 7.482, 0.721], [5.757, 6.546, 6.945], [4.47, 3.662, 4.843]], "O": [[5.772, 6.161, 4.344], [9.44, 9.309, 7.155], [3.742, 0.629, 6.766], [8.87, 6.927, 6.286], [2.253, 7.577, 10.203], [8.96, 2.047, 2.68], [7.185, 3.4, 4.343], [7.855, 8.031, 9.018], [5.698, 2.329, 9.973], [0.325, 3.259, 2.238], [9.564, 10.468, 1.555], [1.051, 10.054, 6.038], [1.054, 0.592, 3.23], [10.756, 1.626, 0.088], [1.125, 6.556, 2.233], [10.758, 3.7, 9.04], [6.206, 1.625, 7.066], [4.342, 0.728, 4.482], [2.31, 2.702, 7.706], [4.067, 1.588, 1.905], [7.805, 4.122, 6.765], [8.432, 2.661, 10.274], [3.136, 2.22, 10.124], [2.293, 10.193, 8.856], [5.988, 8.832, 3.857], [2.965, 9.892, 3.415], [9.814, 3.026, 5.473], [0.525, 7.602, 7.758], [0.934, 5.102, 10.766], [4.845, 8.03, 9.248], [7.077, 9.963, 1.6], [0.513, 7.724, 4.79], [0.585, 8.872, 2.621], [5.88, 9.597, 6.597], [8.869, 8.767, 3.632], [10.112, 9.716, 9.754], [4.043, 5.123, 10.473], [6.735, 1.568, 1.974], [4.851, 10.722, 9.295], [9.614, 7.476, 0.796], [6.744, 0.799, 4.641], [6.831, 5.039, 9.401], [1.502, 2.281, 5.238], [9.62, 6.247, 9.025], [3.29, 8.029, 5.41]], "Zr": [[5.354, 2.21, 3.568], [2.409, 0.422, 5.087], [4.251, 5.2, 3.33], [9.266, 0.913, 9.452], [10.629, 1.985, 3.838], [9.985, 9.353, 5.229], [2.935, 4.069, 6.34], [0.114, 2.676, 7.298], [2.299, 8.009, 3.45], [6.045, 4.74, 5.91], [7.659, 3.594, 2.244], [4.721, 5.85, 8.567], [4.239, 1.934, 8.303], [8.456, 9.105, 0.253], [2.61, 6.144, 0.717]]}}, "structure_relaxed_by_dft": {"cubic_cell_side_angstrom": 10.82, "positions_angstrom": {"Al": [[9.2, 7.58, 7.863], [0.499, 10.38, 1.773], [3.328, 10.789, 1.897], [5.396, 0.392, 5.935]], "Hf": [[0.475, 9.706, 8.1], [10.322, 3.622, 0.31], [5.985, 0.482, 0.261], [8.078, 6.156, 10.509], [0.713, 5.63, 8.756], [5.646, 8.35, 1.976], [1.753, 6.849, 6.206], [5.32, 7.895, 5.445], [7.164, 3.182, 8.703], [1.571, 1.025, 9.989], [1.107, 4.801, 3.256], [6.282, 9.244, 8.569], [10.018, 7.278, 2.7], [8.081, 0.119, 3.046], [4.137, 3.391, 0.733], [3.409, 9.217, 10.162], [8.025, 1.97, 5.84], [9.487, 5.164, 5.692]], "N": [[2.74, 5.806, 7.715], [9.353, 0.436, 4.804], [8.761, 1.971, 7.761], [9.949, 5.431, 3.757], [5.587, 3.967, 2.111], [0.469, 4.935, 6.672], [1.978, 10.513, 0.674], [2.457, 5.567, 4.65], [0.258, 0.903, 8.326], [3.811, 7.159, 2.221], [8.77, 4.761, 1.032], [4.838, 3.904, 7.586], [2.831, 4.369, 1.97], [7.443, 10.569, 9.817], [4.608, 9.843, 0.961], [6.961, 7.491, 0.722], [5.761, 6.559, 6.942], [4.455, 3.68, 4.826]], "O": [[5.782, 6.186, 4.341], [9.397, 9.32, 7.204], [3.733, 0.588, 6.76], [8.909, 6.989, 6.228], [2.267, 7.562, 10.155], [8.916, 2.012, 2.715], [7.163, 3.398, 4.358], [7.871, 8.004, 9.033], [5.686, 2.325, 9.954], [0.312, 3.233, 2.241], [9.547, 10.458, 1.565], [1.034, 10.002, 6.041], [1.021, 0.556, 3.222], [10.737, 1.623, 0.104], [1.129, 6.502, 2.26], [10.785, 3.675, 9.044], [6.185, 1.63, 7.051], [4.32, 0.759, 4.491], [2.319, 2.663, 7.678], [4.047, 1.602, 1.908], [7.789, 4.142, 6.765], [8.405, 2.678, 10.287], [3.135, 2.214, 10.108], [2.286, 10.199, 8.849], [6.011, 8.874, 3.863], [2.968, 9.887, 3.405], [9.787, 3.02, 5.471], [0.484, 7.585, 7.753], [0.905, 5.121, 10.755], [4.85, 8.013, 9.244], [7.066, 9.944, 1.585], [0.499, 7.713, 4.749], [0.615, 8.817, 2.527], [5.89, 9.591, 6.597], [8.875, 8.741, 3.594], [10.131, 9.711, 9.778], [4.021, 5.118, 10.449], [6.711, 1.552, 1.975], [4.87, 10.679, 9.276], [9.618, 7.453, 0.756], [6.724, 0.804, 4.638], [6.797, 5.038, 9.399], [1.515, 2.3, 5.186], [9.581, 6.179, 8.966], [3.291, 8.056, 5.411]], "Zr": [[5.337, 2.213, 3.561], [2.39, 0.398, 5.071], [4.278, 5.211, 3.308], [9.248, 0.919, 9.471], [10.599, 1.954, 3.841], [9.928, 9.281, 5.261], [2.923, 4.056, 6.317], [0.1, 2.672, 7.292], [2.289, 7.997, 3.435], [6.037, 4.751, 5.906], [7.657, 3.579, 2.246], [4.687, 5.869, 8.561], [4.232, 1.911, 8.276], [8.47, 9.092, 0.266], [2.584, 6.135, 0.708]]}}, "run_times": ["melt and quench on the learned potential PET-MAD-S 1.6 (with VASP's single points, to correct its pressure), 6 runs (97 to 105 atoms): 6,591 to 9,249 s each on 4 vCPUs (AMD EPYC).", "r²SCAN+rVV10 relaxation in VASP, 6 runs (97 to 105 atoms): 245 to 802 s each on 16 vCPUs (AMD EPYC, Intel Xeon).", "r²SCAN response to a field in VASP, 4 runs (97 to 100 atoms): 1,954 to 2,333 s each on 16 vCPUs (AMD EPYC).", "r²SCAN+rVV10 force constants in VASP, 4 runs (97 to 100 atoms): 420 to 1,228 s each on 16 vCPUs (AMD EPYC, Intel Xeon).", "r²SCAN+rVV10 elastic constants in VASP, 5 runs (97 to 105 atoms): 686 to 2,746 s each on 16 vCPUs (AMD EPYC, Intel Xeon).", "HSE06 levels in VASP, 4 runs (97 to 100 atoms): 179 to 328 s each on 16 vCPUs (AMD EPYC, Intel Xeon).", "r²SCAN optical spectrum in VASP, 4 runs (97 to 100 atoms): 435 to 970 s each on 16 vCPUs (AMD EPYC, Intel Xeon).", "r²SCAN+rVV10 elastic constants in VASP, with no result: 997 s on 16 vCPUs (Intel Xeon)."]}